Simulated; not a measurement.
{"subject": "Diffusion of As in place of Si, with one Si vacancy, along the Σ5 (210)[001] symmetric tilt boundary of NiSi2 (fluorite)", "series": ["Vacancies, alone or with a guest, diffusing along the Σ5 (210)[001] symmetric tilt boundary of NiSi2 (fluorite), in which the moving element changes", "Diffusion of As in place of Si, with one Si vacancy, along grain boundaries of NiSi2 (fluorite), in which the boundary changes"], "method": "Plane-wave PAW r²SCAN, at a cutoff of 480 eV, with no spin–orbit coupling, zero-point energy, tunnelling or entropy. The periodic cell has 252 sites and one defect, 10.8 Å from its images. Its size is fixed, as are the atoms at its second boundary, 12.9 Å away. The perfect crystal's cell has 96 sites, and meshes that are about as dense. A learned potential proposed the defect's forms and the hops between them, some of several atoms at once, within about 4.5 Å of the boundary. An optimiser of ours then relaxed on r²SCAN's forces the forms that might be lowest, and the forms and saddles of the lowest routes, aiming at 0.03 eV/Å, on 3 k-points and with a Gaussian smearing of 0.25 eV. Those runs had no spin. It passed by those of the host's hops that the potential, corrected by the case's DFT results, put about 0.3 eV or more under their route's top. Hops in which atoms pass from site to site in a ring round the cell, or that take an antisite about half its width from the rest of the defect, were left out. Each relaxed hop was traced from end to end, in steps that move no atom by more than about 1 Å, so a short one may have no points but its ends and its top. No frequencies were calculated. Each energy is a single point on 19 k-points, with a search for lower electronic states, extrapolated from a smearing of 0.15 eV. There the program solves a few k-points and interpolates to the rest, and the search's trials take a coarser mesh. The other methods are such single points on r²SCAN's deciding structures, on 19 k-points, scaled to their own volume of NiSi2: PBEsol (360 eV, lengths × 1.0007) and RPBE (360 eV, lengths × 1.0174). Lengths, charges and moments are r²SCAN's. A route is a chain of hops that carries As on without end, at least partly along the named direction, and its migration barrier is its highest point over that defect's lowest form. A guest and its vacancy or extra atom travel together, within about half the cell's width, so routes on which they part are left out. Of the host's atoms only Si was sent from site to site, so forms and routes with antisites weren't sought, though any that turned up count. They could raise or lower the barrier. Each migration barrier counts from the lowest state in its own cell, so where the boundary binds the mover it can have a higher one than the crystal and still carry more.", "known_errors": "In random cases without a gap, a second search, twice as hard and on another potential, changed the easiest direction's value by 0.03 eV on average (2% of the mean value), and by over 0.1 eV in 4 of 32, and the other direction's by 0.02 eV on average (1% of the mean value), and by over 0.1 eV in 3 of 32. In tests, mostly of metals' grain boundaries, a new search in a cell of about twice the area changed the easiest direction's value by 0.15 eV on average (8% of the mean value), and by over 0.1 eV in 7 of 12, and the other direction's by 0.13 eV on average (6% of the mean value), and by over 0.1 eV in 3 of 11. One ordered boundary or interface at 0 K isn't a real one, which is more disordered and has many routes. ", "lab_check": "Too few measurements could be compared to pass or fail our migration barriers in conducting compounds. The mean error of r²SCAN was 1.56 eV for 3 loosely measured activation energies of guests in films of TiN (205% of their size, with all of ours too high). Such measurements disagree widely, and a film may have open gaps between its grains.", "clean_boundary": {"method": "r²SCAN", "crystal": "fluorite", "sigma": 5, "disorientation_deg": 36.87, "energy_J_m2": 0.953, "excess_volume_A": 0.22, "roomiest_hole_radius_A": 2.45, "roomiest_hole_radius_in_the_bulk_A": 2.33, "repeat_in_coincidence_cells": 2, "found_by": "A search of 6,243 trials on interatomic potentials, ranked by the learned PET-MAD, varied the grains' slide, the boundary's number of atoms and its repeat, at the crystal's composition. r²SCAN relaxed the lowest candidates, and this is the lowest of those that ended soundly, or the simplest that ties with it. Another form lies within 3% of its energy.", "parted_faces": "That work of separation is to the faces that its cut leaves. "}, "in_the_perfect_crystal": [{"defect": "As in place of Si, with one Si vacancy", "searched": {"PET-MAD": {"starts": 97, "forms": 5, "paths": 5}, "r²SCAN": {"forms": 2, "paths": 2}}, "forms": [{"form": "A", "As": {"neighbours_A": {"Ni": [2.37, 2.37, 2.45, 2.45], "Si": [2.75, 2.75, 2.75, 2.75, 2.91]}, "next_atom_beyond_those_A": 3.64, "Voronoi_volume_A3": 16.6, "from_the_nearest_Si_site_A": 0.17, "Bader_charge_e": -0.14}, "emptiest_Si_site_before_it_was_emptied": {"neighbours_A": {"Ni": [2.33, 2.33, 2.33, 2.33], "Si": [2.69, 2.69, 2.69, 2.69, 2.69, 2.69]}, "next_atom_beyond_those_A": 3.81, "Voronoi_volume_A3": 14.0}, "nearest_atom_to_that_site_now_A": 2.41, "As_to_that_A": 2.52, "over_the_lowest_form_eV": {"r²SCAN": 0.0}}, {"form": "B", "As": {"neighbours_A": {"Ni": [2.36, 2.41, 2.41, 2.42], "Si": [2.75, 2.75, 2.75, 2.76, 2.76, 2.76]}, "next_atom_beyond_those_A": 3.8, "Voronoi_volume_A3": 15.1, "from_the_nearest_Si_site_A": 0.01, "Bader_charge_e": -0.14}, "emptiest_Si_site_before_it_was_emptied": {"neighbours_A": {"Ni": [2.33, 2.33, 2.33, 2.33], "Si": [2.69, 2.69, 2.69, 2.69, 2.69, 2.69]}, "next_atom_beyond_those_A": 3.81, "Voronoi_volume_A3": 14.0}, "nearest_atom_to_that_site_now_A": 2.41, "As_to_that_A": 3.8, "over_the_lowest_form_eV": {"r²SCAN": 0.36}}], "main_hops": [{"hop": 1, "between_forms": ["A", "A"], "atoms_that_move_A": [["As", 2.36]], "As_at_the_top": {"neighbours_A": {"Ni": [2.25, 2.26]}, "next_atom_beyond_those_A": 2.64, "Voronoi_volume_A3": 17.2, "Bader_charge_e": -0.19}, "top_over_its_two_ends_eV": {"r²SCAN": [1.28, 1.28]}, "top_over_the_lowest_form_eV": {"r²SCAN": 1.28}}, {"hop": 2, "between_forms": ["A", "B"], "atoms_that_move_A": [["Si", 2.51]], "Si_at_the_top": {"neighbours_A": {"Ni": [2.13, 2.14]}, "next_atom_beyond_those_A": 2.77, "Voronoi_volume_A3": 17.5, "Bader_charge_e": 0.65}, "top_over_its_two_ends_eV": {"r²SCAN": [1.48, 1.12]}, "top_over_the_lowest_form_eV": {"r²SCAN": 1.48}}], "lowest_route_in_any_direction": {"hops_in_a_repeat": 6, "repeat_A": 3.8, "highest_hop": 2, "migration_barrier_eV": {"r²SCAN": 1.48, "PBEsol": 1.34, "RPBE": 1.29}}}], "at_the_boundary": [{"defect": "As in place of Si, with one Si vacancy", "searched": {"PET-MAD": {"starts": 676, "forms": 478, "paths": 801}, "r²SCAN": {"forms": 36, "paths": 18, "further_tops_looked_at": 13}}, "forms": [{"form": "A", "As": {"height_A": 1.68, "neighbours_A": {"Ni": [2.36, 2.45, 2.54, 2.63], "Si": [2.55, 2.88, 2.96, 2.98]}, "next_atom_beyond_those_A": 3.21, "Voronoi_volume_A3": 18.1, "from_the_nearest_Si_site_A": 0.26, "Bader_charge_e": -0.17}, "emptiest_Si_site_before_it_was_emptied": {"height_A": 0.16, "neighbours_A": {"Ni": [2.28, 2.33, 2.39], "Si": [2.48, 2.56, 2.58, 2.59, 2.63, 2.89]}, "next_atom_beyond_those_A": 3.53, "Voronoi_volume_A3": 14.2}, "nearest_atom_to_that_site_now_A": 2.35, "As_to_that_A": 2.35, "over_the_lowest_form_eV": {"r²SCAN": 0.0}}, {"form": "B", "As": {"height_A": 0.61, "neighbours_A": {"Si": [2.33, 2.49, 2.62, 2.83], "Ni": [2.45, 2.48]}, "next_atom_beyond_those_A": 3.01, "Voronoi_volume_A3": 17.4, "from_the_nearest_Si_site_A": 1.32, "Bader_charge_e": -0.58}, "emptiest_Si_site_before_it_was_emptied": {"height_A": 0.16, "neighbours_A": {"Ni": [2.28, 2.33, 2.39], "Si": [2.48, 2.56, 2.58, 2.59, 2.63, 2.89]}, "next_atom_beyond_those_A": 3.53, "Voronoi_volume_A3": 14.2}, "nearest_atom_to_that_site_now_A": 1.7, "As_to_that_A": 1.7, "over_the_lowest_form_eV": {"r²SCAN": 0.06}}, {"form": "C", "As": {"height_A": 0.66, "neighbours_A": {"Ni": [2.45, 2.49, 2.5], "Si": [2.57, 2.58, 2.83, 2.95]}, "next_atom_beyond_those_A": 3.34, "Voronoi_volume_A3": 19.0, "from_the_nearest_Si_site_A": 1.62, "Bader_charge_e": -0.25}, "emptiest_Si_site_before_it_was_emptied": {"height_A": 1.02, "neighbours_A": {"Ni": [2.29, 2.31, 2.47], "Si": [2.35, 2.47, 2.63, 2.66]}, "next_atom_beyond_those_A": 3.04, "Voronoi_volume_A3": 15.1}, "nearest_atom_to_that_site_now_A": 2.28, "As_to_that_A": 2.37, "host_atoms_well_off_their_sites": 1, "over_the_lowest_form_eV": {"r²SCAN": 0.12}}, {"form": "D", "As": {"height_A": 1.89, "neighbours_A": {"Ni": [2.41, 2.46, 2.61, 2.76], "Si": [2.72, 2.72, 2.73]}, "next_atom_beyond_those_A": 3.12, "Voronoi_volume_A3": 18.4, "from_the_nearest_Si_site_A": 0.38, "Bader_charge_e": -0.19}, "emptiest_Si_site_before_it_was_emptied": {"height_A": 1.95, "neighbours_A": {"Ni": [2.25, 2.34, 2.37, 2.67], "Si": [2.47, 2.52, 2.74, 2.75, 2.83, 2.83]}, "next_atom_beyond_those_A": 3.53, "Voronoi_volume_A3": 14.2}, "nearest_atom_to_that_site_now_A": 2.24, "As_to_that_A": 2.26, "host_atoms_well_off_their_sites": 1, "over_the_lowest_form_eV": {"r²SCAN": 0.26}}, {"form": "E", "As": {"height_A": 0.06, "neighbours_A": {"Ni": [2.36, 2.41, 2.47], "Si": [2.45, 2.61, 2.82, 2.9, 3.01]}, "next_atom_beyond_those_A": 3.43, "Voronoi_volume_A3": 17.2, "from_the_nearest_Si_site_A": 0.28, "Bader_charge_e": -0.41}, "emptiest_Si_site_before_it_was_emptied": {"height_A": 1.93, "neighbours_A": {"Ni": [2.29, 2.32, 2.4, 2.76], "Si": [2.52, 2.59, 2.71, 2.79, 2.91]}, "next_atom_beyond_those_A": 3.21, "Voronoi_volume_A3": 15.3}, "nearest_atom_to_that_site_now_A": 2.22, "As_to_that_A": 2.36, "host_atoms_well_off_their_sites": 1, "over_the_lowest_form_eV": {"r²SCAN": 0.65}}, {"form": "F", "As": {"height_A": 0.07, "neighbours_A": {"Ni": [2.36, 2.39, 2.46], "Si": [2.47, 2.62, 2.77, 2.9, 3.0]}, "next_atom_beyond_those_A": 3.43, "Voronoi_volume_A3": 17.2, "from_the_nearest_Si_site_A": 0.26, "Bader_charge_e": -0.4}, "emptiest_Si_site_before_it_was_emptied": {"height_A": 1.93, "neighbours_A": {"Ni": [2.29, 2.32, 2.4, 2.76], "Si": [2.52, 2.59, 2.71, 2.79, 2.91]}, "next_atom_beyond_those_A": 3.21, "Voronoi_volume_A3": 15.3}, "nearest_atom_to_that_site_now_A": 2.23, "As_to_that_A": 2.38, "host_atoms_well_off_their_sites": 2, "over_the_lowest_form_eV": {"r²SCAN": 0.84}}, {"form": "G", "As": {"height_A": 1.07, "neighbours_A": {"Ni": [2.36, 2.46], "Si": [2.39, 2.4, 2.49]}, "next_atom_beyond_those_A": 3.05, "Voronoi_volume_A3": 16.8, "from_the_nearest_Si_site_A": 1.66, "Bader_charge_e": -0.65}, "emptiest_Si_site_before_it_was_emptied": {"height_A": 1.95, "neighbours_A": {"Ni": [2.25, 2.34, 2.37, 2.67], "Si": [2.47, 2.52, 2.74, 2.75, 2.83, 2.83]}, "next_atom_beyond_those_A": 3.53, "Voronoi_volume_A3": 14.2}, "nearest_atom_to_that_site_now_A": 2.03, "As_to_that_A": 2.9, "host_atoms_well_off_their_sites": 2, "over_the_lowest_form_eV": {"r²SCAN": 0.9}}], "main_hops": [{"hop": 1, "between_forms": ["D", "G"], "atoms_that_move_A": [["Si", 1.84], ["As", 1.42]], "As_at_the_top": {"height_A": 1.62, "neighbours_A": {"Si": [2.26, 2.36], "Ni": [2.33, 2.53]}, "next_atom_beyond_those_A": 2.87, "Voronoi_volume_A3": 17.2, "Bader_charge_e": -0.81}, "top_over_its_two_ends_eV": {"r²SCAN": [0.89, 0.25]}, "top_over_the_lowest_form_eV": {"r²SCAN": 1.16}}, {"hop": 2, "between_forms": ["one that isn't listed", "one that isn't listed"], "atoms_that_move_A": [["Si", 1.88]], "Si_at_the_top": {"height_A": 0.56, "neighbours_A": {"Ni": [2.24, 2.79], "Si": [2.38, 2.53, 2.66, 2.71]}, "next_atom_beyond_those_A": 3.27, "Voronoi_volume_A3": 17.6, "Bader_charge_e": 0.22}, "top_over_the_lowest_form_eV": {"r²SCAN": 1.37}}, {"hop": 3, "between_forms": ["F", "E"], "atoms_that_move_A": [["Si", 2.08]], "Si_at_the_top": {"height_A": 0.24, "neighbours_A": {"Ni": [2.31], "Si": [2.37, 2.56, 2.69]}, "next_atom_beyond_those_A": 2.97, "Voronoi_volume_A3": 17.7, "Bader_charge_e": 0.25}, "top_over_its_two_ends_eV": {"r²SCAN": [0.59, 0.78]}, "top_over_the_lowest_form_eV": {"r²SCAN": 1.43}}], "lowest_route_along_[001]": {"hops_in_a_repeat": 26, "repeat_A": {"[001]": 2.69, "[1-20]": 6.02}, "highest_hop": 3, "migration_barrier_eV": {"r²SCAN": 1.43, "PBEsol": 1.34, "RPBE": 1.23}}, "lowest_route_along_[1-20]": {"hops_in_a_repeat": 26, "repeat_A": {"[001]": 2.69, "[1-20]": 6.02}, "highest_hop": 3, "migration_barrier_eV": {"r²SCAN": 1.43, "PBEsol": 1.34, "RPBE": 1.23}}}], "result": {"in the perfect crystal": {"migration_barrier_eV": {"r²SCAN": 1.48, "PBEsol": 1.34, "RPBE": 1.29}}, "along [001]": {"migration_barrier_eV": {"r²SCAN": 1.43, "PBEsol": 1.34, "RPBE": 1.23}}, "along [1-20]": {"migration_barrier_eV": {"r²SCAN": 1.43, "PBEsol": 1.34, "RPBE": 1.23}}, "segregation_energy_eV_negative_if_bound": {"r²SCAN": -0.53, "PBEsol": -0.52, "RPBE": -0.57}, "easiest_top_over_the_lowest_state_in_the_perfect_crystal_eV": {"r²SCAN": 0.89, "PBEsol": 0.82, "RPBE": 0.66}, "easiest_direction_less_the_perfect_crystal_eV": {"r²SCAN": -0.06, "PBEsol": 0.0, "RPBE": -0.06}, "agreement": "In r²SCAN and RPBE the migration barrier is lower along the boundary. In PBEsol the difference is within 0.05 eV of zero. They span 0.06 eV, or 100% of the largest.", "with_the_segregation_energy_counted": {"about": "That difference plus the segregation energy is the change in the activation energy of the flux that this defect carries, while it's dilute and in equilibrium with the perfect crystal. A strongly bound one soon fills its sites, and then gains less. Another defect may carry more.", "easiest_direction_less_the_perfect_crystal_eV": {"r²SCAN": -0.59, "PBEsol": -0.52, "RPBE": -0.63}, "agreement": "The methods agree on the sign. In r²SCAN, PBEsol and RPBE that flux has a lower activation energy along the boundary. They span 0.11 eV, or 17% of the largest."}, "log10_rates": {"about": "The common logarithm of (kT/h) exp(−E/kT), per second, with that migration barrier as E. The prefactor is assumed, and entropies and correlation are left out, so it may be off by a few powers of ten. It's for a defect that is already there.", "at_100_C": {"easiest direction": {"r²SCAN": -6.4, "PBEsol": -5.2, "RPBE": -3.7, "spread": 2.7}, "perfect crystal": {"r²SCAN": -7.1, "PBEsol": -5.2, "RPBE": -4.5, "spread": 2.6}}, "at_400_C": {"easiest direction": {"r²SCAN": 2.4, "PBEsol": 3.1, "RPBE": 3.9, "spread": 1.5}, "perfect crystal": {"r²SCAN": 2.1, "PBEsol": 3.1, "RPBE": 3.5, "spread": 1.4}}}}, "structures": {"of": "As in place of Si, with one Si vacancy, at the boundary, relaxed in r²SCAN", "cell_A": [[10.7722, 0.0, 0.0], [5.3861, 12.0437, 0.0], [0.0, 0.0, 25.7388]], "boundary_at_z_A": 12.87, "symbols": "Ni Ni Ni Ni Ni Ni Ni Ni Ni Ni Ni Ni Ni Ni Si Si Si Si Si Si Si Si Si Si Si Si Si Si Si Si Si Si Si Si Si Si Si Si Si Si Si Si Ni Ni Ni Ni Ni Ni Ni Ni Ni Ni Ni Ni Ni Ni Ni Ni Ni Ni Ni Ni Ni Ni Ni Ni Ni Ni Ni Ni Ni Ni Ni Ni Ni Ni Ni Ni Ni Ni Ni Ni Ni Ni Ni Ni Ni Ni Ni Ni Ni Ni Ni Ni Ni Ni Ni Ni Ni Ni Ni Ni Ni Ni Ni Ni Ni Ni Ni Ni Ni Ni Si Si Si Si Si Si Si Si Si Si Si Si Si Si Si Si Si Si Si Si Si Si Si Si Si Si Si Si Si Si Si Si Si Si Si Si Si Si Si Si Si Si Si Si Si Si Si Si Si Si Si Si Si Si Si Si Si Si Si Si Si Si Si Si Si Si Si Si Si Si Si Si Si Si Si Si Si Si Si Si Si Si Si Si Si Si Si Si Si Si Si Si Si Si Si Si Si Si Si Si Si Si Si Si Si Si Si Si Si Si Si Si Si Si Si Si Si Si Si Si Si Si Si Si Si Si Si Si Si Si Si Si Si Si Si Si Si Si As", "lowest_form_A": [[2.7, 5.97, 0.09], [7.93, 6.08, 0.41], [4.0, 7.81, 1.36], [-0.06, 3.63, 1.92], [2.58, 9.78, 1.99], [2.78, 9.78, 24.13], [-0.1, 3.77, 24.14], [10.78, 11.99, 0.09], [16.01, 12.1, 0.41], [12.08, 13.83, 1.36], [8.02, 9.65, 1.92], [10.65, 15.8, 1.99], [10.86, 15.8, 24.13], [7.97, 9.79, 24.14], [1.38, 4.05, 0.1], [4.01, 4.06, 0.12], [-1.51, 4.12, 0.16], [4.1, 9.95, 0.28], [1.2, 1.73, 1.26], [6.46, 7.84, 1.29], [1.62, 7.74, 1.3], [3.99, 5.5, 23.76], [6.82, 5.53, 23.78], [1.36, 5.6, 23.8], [-1.44, 5.64, 23.81], [6.92, 7.82, 24.72], [3.88, 7.79, 24.83], [2.76, 2.06, 25.24], [9.46, 10.07, 0.1], [12.09, 10.08, 0.12], [6.57, 10.14, 0.16], [12.18, 15.97, 0.28], [9.27, 7.75, 1.26], [14.54, 13.86, 1.29], [9.7, 13.76, 1.3], [12.07, 11.52, 23.76], [14.9, 11.56, 23.78], [9.44, 11.62, 23.8], [6.64, 11.66, 23.81], [15.0, 13.84, 24.72], [11.96, 13.81, 24.83], [10.84, 8.08, 25.24], [0.0, 7.23, 3.01], [5.46, 7.24, 3.22], [2.65, 4.87, 4.15], [5.41, 10.86, 4.19], [2.68, 8.4, 5.48], [0.06, 2.38, 5.51], [0.01, 5.99, 6.64], [5.4, 5.96, 6.66], [5.4, 9.6, 7.75], [2.72, 3.61, 7.78], [0.02, 1.09, 9.05], [2.7, 7.14, 9.05], [0.03, 4.74, 10.24], [5.42, 4.71, 10.27], [2.6, 2.24, 11.26], [5.41, 8.31, 11.22], [2.68, 6.06, 12.97], [-2.44, 5.98, 13.31], [1.38, 4.21, 14.23], [5.36, 8.45, 14.82], [2.8, 2.23, 14.87], [5.38, 4.82, 15.88], [-0.06, 4.79, 16.1], [2.72, 7.16, 17.04], [-0.02, 1.17, 17.05], [2.7, 3.64, 18.36], [5.32, 9.66, 18.37], [5.38, 6.05, 19.51], [-0.01, 6.07, 19.55], [-0.03, 2.45, 20.62], [2.68, 8.44, 20.64], [5.38, 10.95, 21.9], [2.68, 4.9, 21.95], [5.38, 7.29, 23.11], [-0.04, 7.33, 23.14], [8.09, 13.25, 3.02], [13.54, 13.26, 3.22], [10.73, 10.89, 4.14], [13.48, 16.88, 4.2], [10.76, 14.43, 5.49], [8.14, 8.4, 5.51], [8.1, 12.01, 6.64], [13.46, 11.99, 6.67], [13.5, 15.6, 7.76], [10.78, 9.63, 7.77], [8.1, 7.12, 9.06], [10.78, 13.17, 9.08], [8.09, 10.76, 10.25], [13.49, 10.76, 10.26], [10.76, 8.29, 11.25], [13.56, 14.31, 11.27], [10.75, 12.07, 12.97], [5.5, 12.04, 13.23], [9.41, 10.15, 14.2], [13.5, 14.45, 14.78], [10.96, 8.27, 14.89], [13.44, 10.86, 15.89], [8.0, 10.81, 16.07], [10.79, 13.2, 17.0], [8.06, 7.2, 17.06], [10.78, 9.66, 18.36], [13.4, 15.68, 18.36], [13.44, 12.07, 19.51], [8.08, 12.1, 19.54], [8.05, 8.47, 20.63], [10.76, 14.46, 20.64], [13.46, 16.96, 21.9], [10.76, 10.92, 21.95], [13.46, 13.31, 23.11], [8.04, 13.35, 23.13], [3.98, 5.64, 2.29], [1.36, 5.45, 2.31], [-1.4, 5.47, 2.36], [6.72, 5.47, 2.42], [4.02, 9.02, 3.6], [1.34, 3.01, 3.65], [4.01, 3.03, 3.69], [-1.32, 3.02, 3.74], [1.32, 6.63, 4.83], [-1.32, 6.61, 4.84], [4.04, 6.6, 4.88], [6.77, 6.6, 4.9], [4.03, 4.22, 5.99], [4.04, 10.21, 5.99], [1.38, 4.22, 6.01], [-1.32, 4.2, 6.01], [6.75, 7.76, 7.27], [1.38, 1.76, 7.28], [4.05, 7.78, 7.26], [1.35, 7.79, 7.28], [-1.32, 5.36, 8.44], [1.35, 5.38, 8.43], [6.73, 5.32, 8.47], [4.09, 5.36, 8.5], [6.74, 8.95, 9.55], [1.35, 2.96, 9.56], [4.05, 8.98, 9.61], [1.37, 9.0, 9.61], [1.43, 6.53, 10.88], [-1.36, 6.53, 10.93], [4.01, 6.46, 10.93], [-1.52, 4.24, 11.85], [1.5, 4.23, 11.96], [2.61, 9.97, 12.36], [4.04, 7.99, 12.97], [1.4, 7.97, 13.01], [1.29, 2.08, 13.15], [4.18, 10.33, 14.13], [-1.08, 4.2, 14.17], [3.76, 4.3, 14.19], [1.43, 6.37, 15.18], [4.04, 6.61, 15.19], [6.8, 6.67, 15.11], [-1.32, 6.58, 15.31], [1.37, 3.01, 16.47], [4.02, 9.04, 16.53], [1.4, 9.03, 16.59], [6.69, 9.0, 16.58], [4.07, 5.41, 17.7], [6.7, 5.44, 17.67], [1.35, 5.43, 17.76], [-1.39, 5.44, 17.77], [1.35, 7.82, 18.86], [1.34, 1.83, 18.86], [4.02, 7.81, 18.87], [6.71, 7.84, 18.87], [-1.37, 4.28, 20.11], [4.01, 10.29, 20.14], [1.34, 4.27, 20.15], [4.02, 4.25, 20.16], [6.71, 6.68, 21.3], [4.04, 6.66, 21.3], [-1.35, 6.72, 21.34], [1.31, 6.69, 21.37], [-1.37, 3.1, 22.41], [4.05, 9.08, 22.43], [1.3, 3.08, 22.5], [4.04, 3.05, 22.51], [12.06, 11.66, 2.29], [9.45, 11.47, 2.31], [6.68, 11.5, 2.36], [14.8, 11.5, 2.42], [12.1, 15.04, 3.6], [9.42, 9.03, 3.65], [12.08, 9.05, 3.69], [6.76, 9.04, 3.74], [9.41, 12.65, 4.84], [6.77, 12.63, 4.84], [12.11, 12.63, 4.88], [14.85, 12.62, 4.9], [12.1, 10.24, 5.99], [12.13, 16.23, 6.0], [9.45, 10.25, 6.0], [6.76, 10.23, 6.01], [14.83, 13.77, 7.26], [9.45, 7.78, 7.28], [12.12, 13.8, 7.28], [9.44, 13.81, 7.29], [6.76, 11.37, 8.44], [9.43, 11.4, 8.45], [14.81, 11.35, 8.47], [12.14, 11.38, 8.49], [14.85, 14.96, 9.55], [9.43, 8.98, 9.58], [12.15, 14.99, 9.64], [9.43, 15.02, 9.65], [9.48, 12.55, 10.9], [6.64, 12.49, 10.96], [12.1, 12.48, 10.94], [14.89, 12.44, 10.95], [6.53, 10.18, 11.88], [9.57, 10.22, 11.96], [10.67, 15.99, 12.38], [12.07, 14.02, 12.98], [9.45, 13.99, 13.0], [14.95, 13.98, 13.04], [9.49, 8.02, 13.16], [12.27, 16.39, 14.12], [6.92, 10.13, 14.17], [11.84, 10.31, 14.17], [9.47, 12.38, 15.14], [12.08, 12.62, 15.17], [14.85, 12.6, 15.22], [6.73, 12.54, 15.26], [9.45, 9.04, 16.46], [12.11, 15.06, 16.51], [9.45, 15.04, 16.56], [14.78, 15.04, 16.6], [12.12, 11.45, 17.7], [14.77, 11.45, 17.7], [9.42, 11.45, 17.73], [6.7, 11.45, 17.76], [9.44, 13.84, 18.85], [9.41, 7.86, 18.86], [12.08, 13.84, 18.86], [14.79, 13.86, 18.87], [6.71, 10.31, 20.11], [12.09, 16.31, 20.13], [9.42, 10.29, 20.15], [12.1, 10.27, 20.16], [14.78, 12.7, 21.3], [12.11, 12.69, 21.31], [6.73, 12.74, 21.33], [9.39, 12.72, 21.36], [6.7, 9.12, 22.41], [12.13, 15.1, 22.42], [9.38, 9.11, 22.51], [12.12, 9.07, 22.51], [6.87, 6.47, 11.19]], "top_of_the_easiest_route_A": [[2.7, 5.97, 0.09], [7.93, 6.08, 0.41], [4.0, 7.81, 1.36], [-0.06, 3.63, 1.92], [2.58, 9.78, 1.99], [2.78, 9.78, 24.13], [-0.1, 3.77, 24.14], [10.78, 11.99, 0.09], [16.01, 12.1, 0.41], [12.08, 13.83, 1.36], [8.02, 9.65, 1.92], [10.65, 15.8, 1.99], [10.86, 15.8, 24.13], [7.97, 9.79, 24.14], [1.38, 4.05, 0.1], [4.01, 4.06, 0.12], [-1.51, 4.12, 0.16], [4.1, 9.95, 0.28], [1.2, 1.73, 1.26], [6.46, 7.84, 1.29], [1.62, 7.74, 1.3], [3.99, 5.5, 23.76], [6.82, 5.53, 23.78], [1.36, 5.6, 23.8], [-1.44, 5.64, 23.81], [6.92, 7.82, 24.72], [3.88, 7.79, 24.83], [2.76, 2.06, 25.24], [9.46, 10.07, 0.1], [12.09, 10.08, 0.12], [6.57, 10.14, 0.16], [12.18, 15.97, 0.28], [9.27, 7.75, 1.26], [14.54, 13.86, 1.29], [9.7, 13.76, 1.3], [12.07, 11.52, 23.76], [14.9, 11.56, 23.78], [9.44, 11.62, 23.8], [6.64, 11.66, 23.81], [15.0, 13.84, 24.72], [11.96, 13.81, 24.83], [10.84, 8.08, 25.24], [0.01, 7.23, 3.01], [5.46, 7.24, 3.22], [2.65, 4.87, 4.14], [5.4, 10.86, 4.19], [2.68, 8.41, 5.48], [0.06, 2.38, 5.5], [0.02, 5.99, 6.63], [5.38, 5.98, 6.65], [5.41, 9.61, 7.75], [2.71, 3.6, 7.75], [-0.0, 1.11, 9.06], [2.7, 7.17, 9.07], [0.07, 4.75, 10.23], [5.38, 4.71, 10.21], [2.63, 2.26, 11.25], [5.42, 8.36, 11.27], [2.8, 6.0, 12.97], [-2.58, 5.67, 13.46], [1.27, 4.17, 14.2], [5.46, 8.43, 14.75], [2.76, 2.17, 14.94], [5.4, 4.81, 15.93], [-0.04, 4.78, 16.13], [2.73, 7.16, 17.01], [-0.02, 1.15, 17.09], [2.7, 3.63, 18.4], [5.33, 9.64, 18.35], [5.36, 6.04, 19.51], [0.01, 6.07, 19.55], [-0.02, 2.44, 20.64], [2.68, 8.43, 20.64], [5.38, 10.94, 21.9], [2.68, 4.9, 21.96], [5.38, 7.29, 23.11], [-0.04, 7.33, 23.14], [8.09, 13.25, 3.02], [13.54, 13.27, 3.22], [10.73, 10.9, 4.15], [13.48, 16.89, 4.2], [10.76, 14.44, 5.48], [8.14, 8.42, 5.48], [8.09, 12.02, 6.65], [13.47, 12.0, 6.66], [13.49, 15.62, 7.76], [10.8, 9.64, 7.77], [8.13, 7.16, 8.96], [10.79, 13.16, 9.05], [8.11, 10.79, 10.25], [13.49, 10.78, 10.27], [10.72, 8.28, 11.28], [13.47, 14.43, 11.26], [10.76, 12.18, 12.94], [5.44, 12.18, 13.22], [9.48, 10.25, 14.21], [13.5, 14.38, 14.86], [10.89, 8.23, 14.84], [13.46, 10.79, 15.88], [8.01, 10.8, 16.06], [10.8, 13.18, 17.04], [8.07, 7.2, 17.1], [10.78, 9.65, 18.35], [13.42, 15.67, 18.4], [13.45, 12.06, 19.52], [8.08, 12.08, 19.54], [8.05, 8.47, 20.63], [10.76, 14.45, 20.65], [13.46, 16.97, 21.9], [10.76, 10.92, 21.95], [13.46, 13.31, 23.11], [8.04, 13.35, 23.14], [3.98, 5.64, 2.29], [1.36, 5.45, 2.3], [-1.4, 5.47, 2.36], [6.72, 5.47, 2.43], [4.02, 9.02, 3.6], [1.34, 3.01, 3.65], [4.01, 3.03, 3.69], [-1.32, 3.02, 3.74], [1.33, 6.63, 4.83], [-1.31, 6.62, 4.84], [4.03, 6.61, 4.87], [6.77, 6.61, 4.9], [4.03, 4.23, 5.98], [4.05, 10.21, 5.99], [1.37, 4.22, 5.99], [-1.32, 4.2, 6.01], [6.75, 7.77, 7.24], [1.36, 1.76, 7.28], [4.04, 7.79, 7.28], [1.36, 7.8, 7.28], [-1.32, 5.37, 8.43], [1.37, 5.39, 8.42], [6.74, 5.39, 8.49], [4.07, 5.37, 8.48], [6.77, 8.93, 9.57], [1.36, 2.96, 9.55], [4.07, 8.99, 9.63], [1.35, 9.02, 9.64], [1.43, 6.54, 10.89], [-1.41, 6.55, 10.8], [4.1, 6.49, 10.9], [6.84, 4.39, 11.86], [-1.44, 4.3, 11.85], [1.58, 4.24, 11.97], [2.6, 10.0, 12.38], [3.96, 8.02, 12.98], [1.42, 7.94, 13.01], [1.37, 2.08, 13.17], [4.22, 10.34, 14.1], [-1.05, 4.1, 14.21], [4.45, 4.38, 13.11], [1.43, 6.33, 15.13], [4.01, 6.52, 15.12], [6.79, 6.55, 15.28], [-1.34, 6.52, 15.31], [1.38, 3.01, 16.5], [4.05, 8.98, 16.48], [1.37, 8.98, 16.55], [6.71, 9.0, 16.58], [4.04, 5.39, 17.69], [6.71, 5.42, 17.72], [1.37, 5.43, 17.76], [-1.38, 5.43, 17.78], [1.37, 7.82, 18.85], [1.34, 1.82, 18.88], [4.01, 7.8, 18.85], [6.71, 7.83, 18.88], [-1.35, 4.28, 20.13], [4.02, 10.27, 20.13], [1.34, 4.26, 20.16], [4.02, 4.24, 20.18], [6.71, 6.68, 21.3], [4.03, 6.66, 21.31], [-1.34, 6.72, 21.34], [1.32, 6.69, 21.37], [-1.38, 3.09, 22.42], [4.05, 9.07, 22.42], [1.31, 3.08, 22.51], [4.04, 3.05, 22.51], [12.06, 11.66, 2.29], [9.44, 11.47, 2.31], [6.68, 11.49, 2.36], [14.8, 11.5, 2.42], [12.1, 15.04, 3.6], [9.42, 9.04, 3.64], [12.08, 9.06, 3.69], [6.75, 9.04, 3.73], [9.4, 12.66, 4.84], [6.76, 12.63, 4.84], [12.11, 12.63, 4.87], [14.85, 12.63, 4.9], [12.11, 10.25, 5.99], [12.12, 16.25, 6.02], [9.45, 10.25, 6.01], [6.75, 10.23, 6.01], [14.83, 13.78, 7.25], [9.47, 7.8, 7.24], [12.12, 13.8, 7.25], [9.44, 13.82, 7.28], [6.76, 11.38, 8.45], [9.43, 11.4, 8.44], [14.81, 11.36, 8.46], [12.16, 11.38, 8.49], [14.84, 15.0, 9.55], [9.43, 8.99, 9.57], [12.09, 15.0, 9.55], [9.42, 15.01, 9.62], [9.48, 12.59, 10.89], [6.65, 12.55, 10.91], [12.09, 12.51, 10.92], [14.85, 12.51, 10.94], [6.5, 10.32, 11.84], [9.6, 10.29, 11.96], [12.11, 16.18, 14.25], [12.1, 14.02, 13.04], [9.42, 14.1, 13.07], [14.85, 13.99, 13.04], [9.36, 8.12, 13.14], [6.97, 10.22, 14.12], [11.81, 10.32, 14.16], [9.49, 12.42, 15.16], [12.09, 12.57, 15.21], [14.86, 12.56, 15.26], [6.7, 12.54, 15.28], [9.46, 9.03, 16.46], [12.11, 15.04, 16.58], [9.43, 15.05, 16.54], [14.8, 15.03, 16.64], [12.14, 11.42, 17.7], [14.77, 11.42, 17.71], [9.42, 11.44, 17.74], [6.71, 11.44, 17.76], [9.44, 13.84, 18.85], [9.42, 7.85, 18.88], [12.09, 13.82, 18.89], [14.79, 13.84, 18.9], [6.72, 10.3, 20.11], [12.09, 16.3, 20.15], [9.43, 10.28, 20.14], [12.1, 10.26, 20.16], [14.79, 12.7, 21.3], [12.11, 12.68, 21.31], [6.74, 12.73, 21.34], [9.39, 12.71, 21.36], [6.7, 9.12, 22.41], [12.13, 15.1, 22.43], [9.38, 9.1, 22.51], [12.12, 9.07, 22.51], [6.94, 7.65, 12.93]]}, "run_times": ["search for forms and paths on the learned potential PET-MAD (251 atoms): 25,546 s on 16 vCPUs (AMD EPYC).", "r²SCAN relaxations of forms, paths and saddles in the DFT code, 17 runs (251 atoms): 12 to 165 s each on one H100.", "force constants on the learned potential PET-MAD, from which DFT's optimiser starts, 15 runs (251 atoms): 87 to 811 s each on 8 vCPUs (AMD EPYC, Intel Xeon).", "search for forms and paths on the learned potential PET-MAD, 13 runs (95 to 251 atoms): 3 to 622 s each on 8 vCPUs (AMD EPYC, Intel Xeon).", "r²SCAN single point, with a search for lower electronic states, in the DFT code, 10 runs (251 atoms): 61 to 67 s each on one H100.", "PBEsol stresses of the perfect crystal, for its lattice, in the DFT code (3 atoms): 6 s on 16 vCPUs (AMD EPYC).", "PBEsol single point, with a search for lower electronic states, in the DFT code, 3 runs (251 atoms): 31 to 42 s each on one H100.", "RPBE stresses of the perfect crystal, for its lattice, in the DFT code (3 atoms): 6 s on 16 vCPUs (AMD EPYC).", "RPBE single point, with a search for lower electronic states, in the DFT code, 3 runs (251 atoms): 32 to 37 s each on one H100.", "r²SCAN single point, with a search for lower electronic states, in the DFT code (252 atoms): 59 s on one H200.", "PBEsol single point, with a search for lower electronic states, in the DFT code (252 atoms): 736 s on 16 vCPUs (AMD EPYC).", "RPBE single point, with a search for lower electronic states, in the DFT code (252 atoms): 974 s on 16 vCPUs (AMD EPYC).", "r²SCAN relaxations of forms, paths and saddles in the DFT code, 3 runs (95 atoms): 213 to 532 s each on 8 vCPUs (AMD EPYC 9755, Intel Xeon Platinum 8488C).", "r²SCAN single point, with a search for lower electronic states, in the DFT code, 5 runs (95 to 96 atoms): 460 to 917 s each on 8 vCPUs (AMD EPYC, AMD EPYC 9755, Intel Xeon).", "PBEsol single point, with a search for lower electronic states, in the DFT code, 3 runs (95 to 96 atoms): 212 to 462 s each on 8 vCPUs (AMD EPYC, Intel Xeon).", "RPBE single point, with a search for lower electronic states, in the DFT code, 3 runs (95 to 96 atoms): 197 to 246 s each on 8 vCPUs (AMD EPYC, AMD EPYC 9755)."]}